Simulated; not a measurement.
{"material": "LaPd₅ on AlGaN₂(000-1)", "family": "contacts to nitride semiconductors", "design": {"semiconductor": "AlGaN2", "face": "(000-1)", "contact": "LaPd5"}, "name": "LaPd₅ on AlGaN₂(000-1)", "semiconductor": "AlGaN2", "semiconductor_face": "(000-1)", "contact": "LaPd5", "contact_structure": "relaxed from COD 1522597", "contact_space_group": "P6/mmm", "spin": "none, so any magnetic order is left out", "terminating_element": null, "segregated_element": null, "method": "Periodic cells of alternating semiconductor and contact, each with two interfaces and its own orientation of the contact, which takes the strain. The learned potential PET-MAD chose each cell's endings and arrangement. Our DFT code then relaxed all but the semiconductor's middle in r²SCAN (PAW, 480 eV). A barrier joins r²SCAN's Fermi level to the bulk's HSE06 band edges through the electrostatic potential in that middle, with spin–orbit coupling in the valence edge. It is the named face's, and the interface energy is the mean of that face's and the opposite one's. The interface energy is against the bulk semiconductor and the strained contact, whose strain energy is the learned potential's, at the chemical potentials given, which are in the middle of any range that is left free, and against the pure element for any added atoms. That with no reservoir has each cell at the potentials that favour it least, of those that the two crystals allow with the difference between the two mixed elements held as given. A relaxation has settled once its forces are under 0.12 eV/Å and the next step promises under 0.03 eV, or once they are under 0.35 eV/Å and two steps have gained under 0.03 eV.", "check_against_measurements": {"summary": "This method failed its comparison with measurements on such contacts. Against published electron barriers of 13 contacts on GaN and AlN, it was 1.16 eV off (root mean square), though studies of n-type and p-type layers differ by more than that among themselves. Within one study, the difference between two contacts was 1.00 eV off, which is worse than the 0.42 eV of predicting none. AlGaN₂, BN, most compounds and interface energies are unchecked. That comparison came before the search was made to favour stoichiometric faces, and a rerun of most of its cases was still worse than predicting none. The calculated gaps of GaN and AlN are 3.15 and 5.61 eV, against a measured 3.43 (Liu et al., MRS Proceedings) and 6.02 (Physical Review B 82, 075208, 2010). So these values are this method's, and aren't known to be a real contact's.", "properties": {}}, "notes": ["across this face the ordered alloy is a stack of pure planes, and each face is tried with only three of its four endings, so which parent compound's layer the contact meets, and a surplus of up to a plane, needn't be a preference", "on this polar face the barrier is rough, as the potential's slope in the semiconductor's middle is followed in a straight line to the face", "every interface is clean and at 0 K; the search lets the outer 3 to 4 Å of each crystal mix, which for a reactive metal can take up most or all of the contact, as that may be only 11 Å thick", "the search is short and can miss the lowest arrangement, and the barriers have no image lowering or band bending", "the k-mesh is shifted to leave out the zone's centre, so states at a band's very edge aren't sampled; a negative barrier means that the Fermi level lies in the band, and its size is rough", "VASP supplied the band edges' small steps from the k-mesh to the true extrema, and the spin–orbit shift", "the two mixed elements' chemical potentials differ as the energies of formation of AlN and GaN do, or as nearly as the contact allows", "in choosing the cells, any more or less N than a stoichiometric face has was priced at whichever end of the semiconductor's range of chemical potentials favours it least", "AlGaN₂ is an ordered crystal, which stands for the alloy with equal parts", "the search could add or remove outer atoms, so the element that meets the contact needn't be the one that usually ends this face"], "electron_barrier_eV": 2.9, "hole_barrier_eV": 1.28, "hse06_band_gap_eV": 4.18, "interface_energy_J_per_m2": 1.44, "interface_energy_with_no_reservoir_J_per_m2": 1.89, "values_are": "means over the cells", "cells_without_a_result": 0, "barrier_standard_error_eV": 0.43, "barrier_standard_error_is": "from these cells' scatter", "chemical_potentials_against_the_elements_eV": {"Al": -2.6, "Ga": -0.65, "N": -0.65, "La": -1.82, "Pd": -0.36}, "cells": [{"contact_face": "(0001)", "contact_strains_percent": [2.0, 2.0], "area_angstrom2": 25.7, "formula": "Al15Ga12La3N27Pd14", "electron_barrier_eV": 3.33, "hole_barrier_eV": 0.86, "interface_energy_J_per_m2": 1.34, "rough_electron_barrier_at_the_opposite_face_eV": 2.0, "k_mesh": [6, 6, 1], "largest_force_eV_per_angstrom": 0.042, "relaxation_settled": true, "thickest_mixed_layer_angstrom": 0.0, "contact_atoms": 17, "contact_atoms_over_3.6_angstrom_from_the_semiconductors": 10, "structure_from_the_learned_potential": {"lattice_angstrom": [[4.718, 2.724, 0.0], [-4.718, 2.724, 0.0], [1.679, 3.636, 34.872]], "species": ["La", "Pd", "Pd", "Pd", "Pd", "Al", "Al", "Al", "N", "N", "N", "Ga", "Ga", "Ga", "N", "N", "N", "Al", "Al", "Al", "N", "N", "N", "Ga", "Ga", "Ga", "N", "N", "N", "Al", "Al", "Al", "N", "N", "N", "Ga", "Ga", "Ga", "N", "N", "N", "Al", "Al", "Al", "N", "N", "N", "Ga", "Ga", "Ga", "N", "N", "N", "Al", "Al", "Al", "N", "N", "N", "Pd", "Pd", "La", "Pd", "Pd", "Pd", "La", "Pd", "Pd", "Pd", "Pd", "Pd"], "cartesian_positions_angstrom": [[-1.736, 2.72, -15.343], [0.012, 5.448, -13.022], [0.014, 2.712, -12.801], [2.344, 4.095, -12.694], [-2.35, 4.095, -12.688], [-1.57, 2.722, -10.526], [1.573, 2.723, -10.499], [0.002, 5.444, -10.502], [-3.15, 3.631, -9.911], [3.15, 3.626, -9.911], [0.002, 3.629, -9.917], [1.573, 0.907, -7.928], [-1.572, 0.907, -7.928], [0.0, 3.63, -7.931], [0.0, -0.002, -7.28], [-1.572, 2.723, -7.281], [1.572, 2.724, -7.281], [-1.571, 2.724, -5.378], [0.001, -0.001, -5.378], [1.574, 2.724, -5.378], [-3.145, 3.631, -4.813], [-1.572, 0.907, -4.813], [0.0, 3.631, -4.812], [-3.145, 3.632, -2.846], [-1.573, 0.908, -2.846], [0.0, 3.632, -2.846], [-1.573, 2.724, -2.178], [0.0, 0.0, -2.178], [1.573, 2.724, -2.178], [-1.573, 2.724, -0.286], [0.0, 0.0, -0.286], [1.573, 2.724, -0.286], [-3.145, 3.632, 0.286], [-1.573, 0.908, 0.286], [0.0, 3.632, 0.286], [-3.145, 3.632, 2.252], [-1.573, 0.908, 2.252], [0.0, 3.632, 2.252], [-1.573, 2.724, 2.919], [0.0, 0.0, 2.919], [1.573, 2.724, 2.919], [-1.571, 2.725, 4.82], [0.001, -0.001, 4.82], [1.573, 2.725, 4.82], [-3.145, 3.632, 5.383], [-1.572, 0.908, 5.383], [0.0, 3.632, 5.386], [1.574, 0.909, 7.353], [-1.572, 0.909, 7.353], [0.0, 3.632, 7.362], [-4.718, 2.727, 8.002], [-1.576, 2.724, 8.004], [1.576, 2.724, 8.005], [0.002, 5.446, 9.909], [-1.568, 2.726, 9.912], [1.573, 2.726, 9.912], [-1.571, 0.908, 10.428], [1.574, 0.908, 10.429], [0.002, 3.632, 10.456], [3.236, 3.634, 12.521], [1.494, 0.914, 12.524], [0.006, 3.638, 12.801], [0.012, 0.907, 14.91], [-2.342, 2.277, 14.754], [2.37, 2.276, 14.753], [0.007, 3.636, 16.718], [-1.797, 0.913, 17.07], [1.804, 0.916, 17.062], [2.294, 4.997, 19.426], [-0.095, 3.636, 19.753], [-2.428, 4.996, 19.429]]}, "structure_relaxed_in_r2scan": {"lattice_angstrom": [[4.718, 2.724, 0.0], [-4.718, 2.724, 0.0], [1.704, 3.628, 34.855]], "species": ["La", "Pd", "Pd", "Pd", "Pd", "Al", "Al", "Al", "N", "N", "N", "Ga", "Ga", "Ga", "N", "N", "N", "Al", "Al", "Al", "N", "N", "N", "Ga", "Ga", "Ga", "N", "N", "N", "Al", "Al", "Al", "N", "N", "N", "Ga", "Ga", "Ga", "N", "N", "N", "Al", "Al", "Al", "N", "N", "N", "Ga", "Ga", "Ga", "N", "N", "N", "Al", "Al", "Al", "N", "N", "N", "Pd", "Pd", "La", "Pd", "Pd", "Pd", "La", "Pd", "Pd", "Pd", "Pd", "Pd"], "cartesian_positions_angstrom": [[-1.719, 2.732, -15.332], [0.015, 5.459, -12.984], [0.015, 2.723, -12.795], [2.342, 4.101, -12.706], [-2.352, 4.106, -12.698], [-1.574, 2.724, -10.549], [1.575, 2.723, -10.499], [0.003, 5.446, -10.514], [-3.148, 3.631, -9.902], [3.15, 3.629, -9.905], [0.001, 3.631, -9.912], [1.574, 0.908, -7.933], [-1.572, 0.91, -7.935], [-0.001, 3.63, -7.938], [-0.0, -0.002, -7.279], [-1.572, 2.724, -7.277], [1.573, 2.725, -7.278], [-1.572, 2.724, -5.379], [-0.0, -0.001, -5.38], [1.573, 2.724, -5.379], [-3.146, 3.632, -4.813], [-1.572, 0.908, -4.813], [0.001, 3.632, -4.812], [-3.145, 3.632, -2.846], [-1.573, 0.908, -2.846], [0.0, 3.632, -2.846], [-1.573, 2.724, -2.178], [0.0, 0.0, -2.178], [1.573, 2.724, -2.178], [-1.573, 2.724, -0.286], [0.0, 0.0, -0.286], [1.573, 2.724, -0.286], [-3.145, 3.632, 0.286], [-1.573, 0.908, 0.286], [0.0, 3.632, 0.286], [-3.145, 3.632, 2.252], [-1.573, 0.908, 2.252], [0.0, 3.632, 2.252], [-1.573, 2.724, 2.919], [0.0, 0.0, 2.919], [1.573, 2.724, 2.919], [-1.573, 2.725, 4.818], [-0.001, -0.001, 4.819], [1.573, 2.724, 4.818], [-3.146, 3.632, 5.383], [-1.573, 0.909, 5.384], [0.001, 3.631, 5.383], [1.572, 0.908, 7.352], [-1.573, 0.909, 7.353], [-0.0, 3.632, 7.354], [-4.719, 2.723, 8.005], [-1.573, 2.725, 8.007], [1.572, 2.724, 8.007], [-0.001, 5.454, 9.907], [-1.578, 2.722, 9.909], [1.577, 2.722, 9.91], [-1.573, 0.908, 10.438], [1.572, 0.909, 10.439], [-0.001, 3.633, 10.485], [3.23, 3.637, 12.536], [1.474, 0.913, 12.536], [-0.006, 3.639, 12.788], [-0.007, 0.912, 14.893], [-2.36, 2.276, 14.757], [2.354, 2.278, 14.757], [-0.019, 3.639, 16.661], [-1.794, 0.916, 17.062], [1.746, 0.915, 17.05], [2.341, 4.999, 19.408], [-0.035, 3.638, 19.723], [-2.379, 4.996, 19.407]]}}, {"contact_face": "(10-10)", "contact_strains_percent": [5.5, 2.0], "area_angstrom2": 51.4, "formula": "Al30Ga24La9N54Pd31", "electron_barrier_eV": 2.48, "hole_barrier_eV": 1.71, "interface_energy_J_per_m2": 1.53, "rough_electron_barrier_at_the_opposite_face_eV": 0.76, "k_mesh": [6, 4, 1], "largest_force_eV_per_angstrom": 0.072, "relaxation_settled": true, "thickest_mixed_layer_angstrom": 0.0, "contact_atoms": 40, "contact_atoms_over_3.6_angstrom_from_the_semiconductors": 31, "structure_from_the_learned_potential": {"lattice_angstrom": [[4.718, 2.724, 0.0], [-4.718, 8.172, 0.0], [0.772, -2.284, 38.852]], "species": ["Pd", "Pd", "Pd", "Pd", "Pd", "Pd", "Pd", "Pd", "La", "La", "Pd", "Pd", "Al", "Al", "Al", "N", "N", "N", "N", "N", "N", "Al", "Al", "Al", "Ga", "Ga", "N", "N", "Ga", "N", "N", "N", "N", "Ga", "Ga", "Ga", "Al", "Al", "Al", "Al", "Al", "Al", "N", "N", "N", "N", "N", "N", "Ga", "Ga", "Ga", "Ga", "Ga", "Ga", "N", "N", "N", "N", "N", "N", "Al", "Al", "Al", "Al", "Al", "Al", "N", "N", "N", "N", "N", "N", "Ga", "Ga", "Ga", "Ga", "Ga", "Ga", "N", "N", "N", "N", "N", "N", "Al", "Al", "Al", "Al", "Al", "Al", "N", "N", "N", "N", "N", "N", "Ga", "Ga", "Ga", "Ga", "Ga", "Ga", "N", "N", "N", "N", "N", "N", "Al", "Al", "Al", "Al", "Al", "Al", "N", "N", "N", "N", "N", "N", "La", "Pd", "La", "La", "Pd", "Pd", "Pd", "Pd", "Pd", "Pd", "Pd", "Pd", "La", "La", "Pd", "Pd", "Pd", "Pd", "Pd", "Pd", "Pd", "Pd", "Pd", "Pd", "La", "La", "Pd", "Pd"], "cartesian_positions_angstrom": [[-0.116, 3.551, -15.949], [-2.428, 7.663, -15.749], [2.378, 2.27, -15.08], [0.011, 6.464, -14.9], [-2.345, 5.079, -14.757], [0.078, 0.761, -14.72], [2.391, 4.992, -14.54], [0.746, 9.338, -12.987], [0.028, 3.613, -13.262], [-1.847, 8.328, -13.109], [3.176, 3.228, -12.584], [1.361, 6.52, -12.527], [3.056, 5.408, -10.521], [-0.028, 10.851, -10.612], [1.538, 8.175, -10.599], [0.012, 3.633, -10.141], [-3.159, 9.069, -9.969], [-1.573, 6.331, -9.944], [3.187, 3.65, -9.806], [1.598, 6.392, -9.795], [0.027, 9.092, -9.838], [1.708, 2.72, -10.546], [0.069, 5.551, -10.522], [-1.561, 8.166, -9.718], [3.142, 3.645, -7.886], [1.582, 6.345, -7.875], [1.55, 2.751, -7.293], [0.017, 5.405, -7.285], [0.093, 9.134, -7.867], [-1.584, 8.163, -7.48], [3.176, 5.464, -7.274], [1.578, 8.153, -7.227], [4.707, 2.74, -7.232], [-0.003, 3.625, -8.018], [1.476, 0.968, -7.909], [-1.565, 6.234, -7.897], [1.576, 8.164, -5.337], [-1.576, 8.168, -5.419], [3.16, 5.453, -5.365], [0.008, 5.432, -5.366], [-0.004, 0.005, -5.34], [1.566, 2.734, -5.37], [-0.014, 9.071, -4.845], [-3.133, 9.078, -4.848], [1.575, 6.348, -4.823], [-1.565, 6.365, -4.848], [3.141, 3.633, -4.824], [0.004, 3.63, -4.809], [0.0, 9.08, -2.846], [-3.145, 9.08, -2.846], [1.573, 6.356, -2.846], [-1.573, 6.356, -2.846], [3.145, 3.632, -2.846], [0.0, 3.632, -2.846], [1.573, 8.172, -2.178], [-1.573, 8.172, -2.178], [3.145, 5.448, -2.178], [0.0, 5.448, -2.178], [0.0, 0.0, -2.178], [1.573, 2.724, -2.178], [1.573, 8.172, -0.286], [-1.573, 8.172, -0.286], [3.145, 5.448, -0.286], [0.0, 5.448, -0.286], [0.0, 0.0, -0.286], [1.573, 2.724, -0.286], [0.0, 9.08, 0.286], [-3.145, 9.08, 0.286], [1.573, 6.356, 0.286], [-1.573, 6.356, 0.286], [3.145, 3.632, 0.286], [0.0, 3.632, 0.286], [0.0, 9.08, 2.252], [-3.145, 9.08, 2.252], [1.573, 6.356, 2.252], [-1.573, 6.356, 2.252], [3.145, 3.632, 2.252], [0.0, 3.632, 2.252], [1.573, 8.172, 2.919], [-1.573, 8.172, 2.919], [3.145, 5.448, 2.919], [0.0, 5.448, 2.919], [0.0, 0.0, 2.919], [1.573, 2.724, 2.919], [1.576, 8.171, 4.814], [-1.57, 8.174, 4.811], [3.144, 5.448, 4.814], [0.001, 5.446, 4.817], [0.0, 0.002, 4.814], [1.574, 2.725, 4.817], [0.004, 9.081, 5.384], [-3.144, 9.077, 5.385], [1.572, 6.356, 5.39], [-1.572, 6.36, 5.385], [3.146, 3.632, 5.39], [-0.004, 3.628, 5.386], [0.015, 9.09, 7.341], [-1.569, 6.366, 7.344], [-3.135, 9.079, 7.344], [1.574, 6.348, 7.359], [3.138, 3.638, 7.36], [-0.022, 3.621, 7.353], [-0.012, 5.444, 7.995], [1.561, 2.717, 7.994], [-1.551, 8.185, 8.013], [-3.138, 5.452, 8.01], [0.006, 0.006, 8.01], [3.132, 5.441, 8.04], [-1.487, 8.222, 9.898], [-3.11, 5.417, 9.89], [-0.01, 0.046, 9.89], [-0.038, 5.43, 9.878], [1.537, 2.699, 9.876], [3.101, 5.424, 9.974], [-0.026, 3.616, 10.446], [1.522, 6.35, 10.501], [3.112, 3.593, 10.498], [-1.559, 6.397, 10.549], [-3.104, 9.071, 10.548], [0.069, 9.12, 10.575], [-3.084, 7.3, 12.319], [-0.254, 3.495, 12.572], [2.647, 2.872, 12.776], [0.657, 6.311, 12.782], [0.52, 1.254, 14.276], [-1.801, 5.287, 14.308], [2.868, 5.297, 14.672], [-1.68, 8.116, 14.705], [0.673, 9.476, 14.999], [0.501, 3.926, 15.104], [0.615, 6.732, 15.699], [2.989, 2.627, 15.688], [-1.777, 5.455, 17.242], [0.686, 1.191, 17.186], [1.958, 4.797, 17.147], [-0.702, 8.657, 17.159], [0.64, 6.734, 18.732], [3.0, 2.65, 18.593], [2.968, 5.371, 19.51], [0.692, 9.477, 19.278], [0.619, 4.002, 19.314], [-1.667, 8.127, 19.549], [-1.691, 5.381, 20.163], [0.642, 1.284, 20.074], [0.718, 6.689, 21.727], [2.921, 2.784, 21.456], [-0.437, 3.409, 21.68], [-3.018, 7.287, 21.661]]}, "structure_relaxed_in_r2scan": {"lattice_angstrom": [[4.718, 2.724, 0.0], [-4.718, 8.172, 0.0], [0.867, -2.202, 38.99]], "species": ["Pd", "Pd", "Pd", "Pd", "Pd", "Pd", "Pd", "Pd", "La", "La", "Pd", "Pd", "Al", "Al", "Al", "N", "N", "N", "N", "N", "N", "Al", "Al", "Al", "Ga", "Ga", "N", "N", "Ga", "N", "N", "N", "N", "Ga", "Ga", "Ga", "Al", "Al", "Al", "Al", "Al", "Al", "N", "N", "N", "N", "N", "N", "Ga", "Ga", "Ga", "Ga", "Ga", "Ga", "N", "N", "N", "N", "N", "N", "Al", "Al", "Al", "Al", "Al", "Al", "N", "N", "N", "N", "N", "N", "Ga", "Ga", "Ga", "Ga", "Ga", "Ga", "N", "N", "N", "N", "N", "N", "Al", "Al", "Al", "Al", "Al", "Al", "N", "N", "N", "N", "N", "N", "Ga", "Ga", "Ga", "Ga", "Ga", "Ga", "N", "N", "N", "N", "N", "N", "Al", "Al", "Al", "Al", "Al", "Al", "N", "N", "N", "N", "N", "N", "La", "Pd", "La", "La", "Pd", "Pd", "Pd", "Pd", "Pd", "Pd", "Pd", "Pd", "La", "La", "Pd", "Pd", "Pd", "Pd", "Pd", "Pd", "Pd", "Pd", "Pd", "Pd", "La", "La", "Pd", "Pd"], "cartesian_positions_angstrom": [[-0.175, 3.49, -16.028], [-2.504, 7.597, -15.881], [2.322, 2.227, -15.177], [-0.018, 6.363, -15.056], [-2.411, 5.056, -14.844], [0.038, 0.725, -14.821], [2.347, 4.951, -14.668], [0.884, 9.481, -12.987], [-0.03, 3.606, -13.344], [-1.55, 8.28, -13.385], [3.164, 3.22, -12.669], [1.322, 6.53, -12.636], [3.061, 5.41, -10.526], [-0.032, 10.868, -10.655], [1.541, 8.168, -10.647], [0.016, 3.64, -10.106], [-3.169, 9.085, -9.946], [-1.567, 6.329, -9.946], [3.187, 3.649, -9.809], [1.603, 6.397, -9.799], [0.015, 9.089, -9.864], [1.709, 2.738, -10.574], [0.091, 5.548, -10.556], [-1.573, 8.169, -9.932], [3.151, 3.644, -7.903], [1.585, 6.358, -7.893], [1.552, 2.744, -7.286], [0.008, 5.417, -7.284], [0.058, 9.115, -7.9], [-1.582, 8.166, -7.38], [3.175, 5.466, -7.263], [1.577, 8.172, -7.231], [4.716, 2.73, -7.232], [-0.002, 3.628, -8.036], [1.503, 0.948, -7.931], [-1.569, 6.276, -7.926], [1.576, 8.17, -5.351], [-1.575, 8.171, -5.416], [3.159, 5.455, -5.374], [0.003, 5.435, -5.379], [-0.002, 0.004, -5.352], [1.564, 2.732, -5.381], [-0.008, 9.076, -4.82], [-3.136, 9.081, -4.825], [1.574, 6.35, -4.813], [-1.566, 6.364, -4.824], [3.14, 3.635, -4.813], [0.004, 3.634, -4.8], [0.0, 9.08, -2.846], [-3.145, 9.08, -2.846], [1.573, 6.356, -2.846], [-1.573, 6.356, -2.846], [3.145, 3.632, -2.846], [0.0, 3.632, -2.846], [1.573, 8.172, -2.178], [-1.573, 8.172, -2.178], [3.145, 5.448, -2.178], [0.0, 5.448, -2.178], [0.0, 0.0, -2.178], [1.573, 2.724, -2.178], [1.573, 8.172, -0.286], [-1.573, 8.172, -0.286], [3.145, 5.448, -0.286], [0.0, 5.448, -0.286], [0.0, 0.0, -0.286], [1.573, 2.724, -0.286], [0.0, 9.08, 0.286], [-3.145, 9.08, 0.286], [1.573, 6.356, 0.286], [-1.573, 6.356, 0.286], [3.145, 3.632, 0.286], [0.0, 3.632, 0.286], [0.0, 9.08, 2.252], [-3.145, 9.08, 2.252], [1.573, 6.356, 2.252], [-1.573, 6.356, 2.252], [3.145, 3.632, 2.252], [0.0, 3.632, 2.252], [1.573, 8.172, 2.919], [-1.573, 8.172, 2.919], [3.145, 5.448, 2.919], [0.0, 5.448, 2.919], [0.0, 0.0, 2.919], [1.573, 2.724, 2.919], [1.572, 8.17, 4.817], [-1.57, 8.171, 4.815], [3.145, 5.445, 4.819], [0.001, 5.448, 4.822], [-0.0, 0.004, 4.817], [1.568, 2.725, 4.822], [0.001, 9.084, 5.378], [-3.141, 9.077, 5.378], [1.575, 6.356, 5.384], [-1.576, 6.357, 5.378], [3.143, 3.629, 5.384], [-0.007, 3.632, 5.386], [0.014, 9.088, 7.341], [-1.571, 6.365, 7.345], [-3.137, 9.077, 7.343], [1.571, 6.347, 7.358], [3.137, 3.637, 7.358], [-0.023, 3.62, 7.363], [-0.014, 5.447, 7.986], [1.565, 2.713, 7.983], [-1.552, 8.184, 8.002], [-3.139, 5.451, 8.001], [0.006, 0.005, 8.0], [3.127, 5.438, 8.03], [-1.488, 8.222, 9.894], [-3.115, 5.415, 9.89], [-0.013, 0.043, 9.889], [-0.041, 5.427, 9.88], [1.533, 2.7, 9.876], [3.098, 5.422, 9.975], [-0.027, 3.616, 10.407], [1.516, 6.346, 10.5], [3.108, 3.589, 10.495], [-1.564, 6.399, 10.532], [-3.104, 9.068, 10.531], [0.069, 9.12, 10.56], [-3.072, 7.305, 12.316], [-0.2, 3.52, 12.54], [2.674, 2.897, 12.794], [0.7, 6.321, 12.807], [0.547, 1.268, 14.291], [-1.768, 5.291, 14.314], [2.909, 5.314, 14.665], [-1.667, 8.113, 14.68], [0.67, 9.461, 14.948], [0.548, 3.945, 15.08], [0.635, 6.744, 15.722], [3.02, 2.624, 15.696], [-1.697, 5.353, 17.267], [0.646, 1.315, 17.218], [1.98, 4.785, 17.143], [-0.698, 8.667, 17.14], [0.655, 6.729, 18.698], [3.027, 2.649, 18.59], [2.986, 5.365, 19.514], [0.726, 9.482, 19.275], [0.637, 3.999, 19.337], [-1.632, 8.127, 19.553], [-1.678, 5.378, 20.194], [0.666, 1.278, 20.109], [0.673, 6.818, 21.666], [3.021, 2.687, 21.464], [-0.439, 3.386, 21.701], [-2.996, 7.317, 21.683]]}}], "notes_on_the_results": {"notes": ["the search could add or remove atoms at the chemical potentials given, as if from a reservoir, and the interface energy includes what that gained; had the two crystals been their only source, with pure elements left over or the alloy's proportions shifted, the same cells would give 1.89 J/m², or less if those elements reacted in turn"]}, "run_times": ["structure search with the learned potential PET-MAD, 2 runs (71 to 148 atoms): 395 to 772 s each on 16 vCPUs (AMD EPYC).", "r²SCAN relaxation in our DFT code, 2 runs (71 to 148 atoms): 70 to 433 s each on 16 vCPUs (AMD EPYC).", "r²SCAN single point in our DFT code (71 atoms): 160 s on 16 vCPUs (AMD EPYC).", "r²SCAN single point in our DFT code (148 atoms): 278 s on 16 vCPUs (AMD EPYC)."]}